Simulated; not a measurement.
{"formula": "RbVO(SO4)2", "space_group": "P2_12_12_1", "property": "elastic stiffness", "method": {"name": "r²SCAN, from the stresses under strains of about 1% with the atoms relaxed, at 0 K", "program": "dft", "known_error": "In our tests of r²SCAN on semiconductors and insulators without moments, the bulk modulus was typically 6% from the measured one (167 crystals), and the shear modulus 4%, mostly too high (57)."}, "notes": ["The constants are the independent ones, in Voigt's notation, with x along a and y in the plane of a and b.", "The first three moduli are a polycrystal's, as Hill's means of Reuss's and Voigt's bounds, and they give the sound speeds and the Debye temperature. The hydrostatic bulk modulus is a single crystal's, in the limit of zero pressure. The minimum conductivity is Cahill's estimate of what vibrations alone would carry in the same solid fully disordered, at high temperature, and isn't the crystal's.", "An elastically stable crystal can still have unstable vibrations.", "The remaining notes are on the crystal's structure and ground state.", "The gap in r²SCAN is typically 20 to 30% too narrow, by our tests."], "caution": "Some of these results are doubtful; see the notes after them.", "values": {"bulk_modulus_GPa": 28.2, "shear_modulus_GPa": 16.9, "young_modulus_GPa": 42.3, "poisson_ratio": 0.25, "elastically_stable": true, "elastic_constants_GPa": {"C11": 115, "C12": 20.3, "C13": 26.2, "C22": 38.7, "C23": 14.9, "C33": 26.6, "C44": 11.6, "C55": 26.7, "C66": 19.5}, "density_g_per_cm3": 3.07, "hydrostatic_bulk_modulus_GPa": 22.7, "bulk_modulus_bounds_GPa": [22.7, 33.6], "shear_modulus_bounds_GPa": [14.3, 19.5], "universal_anisotropy_index": 2.3, "bulk_over_shear_modulus": 1.67, "young_moduli_along_x_y_z_GPa": [87.9, 30.0, 17.6], "linear_compressibilities_along_x_y_z_per_TPa": [-0.76, 14.6, 30.1], "longitudinal_sound_speed_km_per_s": 4.06, "transverse_sound_speed_km_per_s": 2.35, "mean_sound_speed_km_per_s": 2.6, "debye_temperature_K": 319, "minimum_lattice_thermal_conductivity_W_per_m_K": 0.83}, "structure": {"cell": {"a": 4.952, "b": 8.907, "c": 16.89}, "sites": [["Rb", "4a", 0.225, 0.0868, 0.0618], ["V", "4a", 0.2458, 0.1677, 0.3091], ["S", "4a", 0.2428, 0.3795, 0.5743], ["S", "4a", 0.2479, 0.7715, 0.3006], ["O", "4a", 0.0197, 0.1943, 0.2149], ["O", "4a", 0.0256, 0.9189, 0.8874], ["O", "4a", 0.0435, 0.3313, 0.7626], ["O", "4a", 0.0535, 0.5842, 0.1404], ["O", "4a", 0.2101, 0.2308, 0.8852], ["O", "4a", 0.2149, 0.5123, 0.012], ["O", "4a", 0.2428, 0.3325, 0.3394], ["O", "4a", 0.244, 0.0833, 0.762], ["O", "4a", 0.2427, 0.7764, 0.0542]], "relaxed_in": "r²SCAN", "starting_structure": "a calculated one from the Materials Cloud three-dimensional crystals database, as copied in the data set Massive Atomic Diversity"}, "ground_state": {"method": "r²SCAN", "program": "dft", "energy_above_hull_meV_per_atom": 0, "magnetic_order": "none"}, "notes_on_the_results": {"notes": ["The crystal is so anisotropic that its polycrystal's moduli are only a rough guide."]}, "run_times": {"this_property": ["r²SCAN relaxation in a fixed cell for the elastic constants, 7 runs (52 atoms, 24 k-points): from 52 s (6 steps) to 2.2 min (8 steps) on 16 vCPUs, summing to 9.3 min."]}}